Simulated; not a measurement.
{"formula": "Ca3Be2TiSi2As6O20", "space_group": "P-3c1", "property": "Bader charges", "method": {"name": "r²SCAN, with Bader's analysis of the density", "program": "our DFT code", "known_error": "In our tests on over 100 crystals, our DFT code's and VASP's mean charges of an element differed by 0.01 e in the median, and by about 0.3 e at most, in perchlorates, where our DFT code's match a calculation with all the electrons."}, "notes": ["Sites are numbered by element in the order of the structure's list, and are given only where an element's atoms differ by 0.05 e or more.", "A Bader charge is not an oxidation state: in a salt it's usually smaller, and in an alloy it also counts how the atoms share the space.", "Our own script averages the atoms' charges, and gives any maximum of the density on a bond between two like atoms of a non-metal or metalloid to those atoms.", "The remaining notes are on the crystal's structure and ground state.", "The gap in r²SCAN is typically 20 to 30% too narrow, by our tests."], "values": {"mean_charges_e": {"Ca": 1.66, "Be": 1.76, "Ti": 2.37, "Si": 3.33, "As": 1.8, "O": -1.42}, "charges_of_unlike_sites_e": {"O1": -1.69, "O2": -1.26, "O3": -1.49, "O4": -1.41}, "mean_basin_volumes_Å3": {"Ca": 11.7, "Be": 1.4, "Ti": 6.8, "Si": 2.8, "As": 18.8, "O": 14.8}}, "structure": {"cell": {"a": 8.323, "c": 15.299}, "sites": [["Ca", "6f", 0.407, 0, 0.25], ["Be", "4d", "1/3", "2/3", 0.1314], ["Ti", "2a", 0, 0, 0.25], ["Si", "4d", "1/3", "2/3", 0.4269], ["As", "12g", 0.0186, 0.297, 0.6041], ["O", "4d", "1/3", "2/3", 0.0295], ["O", "12g", 0.1082, 0.2217, 0.3241], ["O", "12g", 0.1287, 0.5315, 0.8831], ["O", "12g", 0.1844, 0.4638, 0.6751]], "relaxed_in": "r²SCAN", "starting_structure": "a calculated one from the Materials Project"}, "ground_state": {"method": "r²SCAN", "program": "our DFT code", "energy_above_hull_meV_per_atom": 0, "magnetic_order": "none"}, "run_times": {"this_property": ["Our DFT code, r²SCAN single point with Bader charges (68 atoms, 75 k-points): 49 s on 16 vCPUs (Intel Xeon)."]}}